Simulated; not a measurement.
{"formula": "U3Sb4", "space_group": "I-43d", "property": "optical response and colour of a metal", "method": {"name": "r²SCAN+rVV10", "program": "dft", "known_error": "In our tests on 21 metals, its reflectance near 633 nm missed the measured one by 4 percentage points in the median, but by 19 to 28 in copper, TiN and AuAl₂, and in an earlier test by 38 in VN."}, "notes": ["The spectrum is that of independent particles, without local fields or spin–orbit coupling. The free electrons' damping isn't calculated, but taken as 0.1 eV. The transitions between bands are smeared by 0.1 eV, and their lifetimes, which would smooth peaks and dips, are left out.", "A reflectance is a flat surface's at normal incidence, and the colour is that of its mirror reflection in daylight. They and ε are means over polarisations. The film is free-standing and has that mean ε, and the sunlight is AM1.5G. The sphere is far smaller than the wavelength, and a value for a range is a mean over photon energy.", "The lowest plasmon is taken as the first energy at which ε₁ rises through zero with an ε₂ under 2, or under 5 if that zero is sharp. The strongest peak of energy loss can lie far higher. Over 8 eV ε₁ often grazes zero, so the plasmon can be many eV wide, and another zero could have counted. Its energy hasn't been tested against measurement.", "The remaining notes are on the crystal's structure and ground state.", "A partly filled 5f shell has several states in r²SCAN, and a calculation can end in one that is up to 0.1 eV per atom above the lowest, with another gap and another ranking of the magnetic orders. In our tests, r²SCAN's volumes for metals with moments on uranium ran from 4% too small to 7% too large.", "DFT can miss strong correlation in the 5f bands of uranium, so the real states at the Fermi level may be quite different.", "r²SCAN+rVV10 can give a metal moments that are too large, or that the real one lacks, and can choose the wrong order."], "caution": "The crystal's structure or ground state is in some doubt; see the notes after the results.", "values": {"unscreened_plasma_energy_of_free_electrons_eV": 1.21, "lowest_plasmon_eV": 15.61, "interband_onset_eV": null, "reflectance_percent": {"450 nm": 47, "550 nm": 48, "633 nm": 49, "650 nm": 48}, "permittivity_at_633_nm": {"ε1": 9.1, "ε2": 20}, "interband_ε2": {"0.5 eV": 39, "0.75 eV": 29, "1 eV": 26, "1.25 eV": 21, "1.5 eV": 20, "2 eV": 20, "3 eV": 14, "5 eV": 11}, "colour_CIELAB": {"L*": 75, "a*": 1, "b*": 2, "C*": 2}, "sunlight_absorbed_by_an_opaque_piece_percent": 51, "daylight_through_a_10_nm_film_percent": 24, "absorption_of_a_small_sphere_in_water_um2_per_um3": {"400 to 700 nm": 13, "700 to 1350 nm": 4.8}, "mean_interband_ε2_from_800_to_2500_nm": 26}, "structure": {"cell": {"a": 9.207}, "sites": [["U", "12a", 0.375, 0, 0.25], ["Sb", "16c", 0.079, 0.079, 0.079]], "relaxed_in": "r²SCAN+rVV10", "starting_structure": "a measured one from the Crystallography Open Database"}, "ground_state": {"method": "r²SCAN+rVV10", "program": "dft", "energy_above_hull_meV_per_atom": 29, "magnetic_order": "ferrimagnetic"}, "notes_on_the_results": {"notes": ["With the transitions between bands, the lowest plasmon lies at 15.61 eV, where the mean ε₁ rises through zero and ε₂, with the free electrons' part, is 0.33.", "The mean ε₂ of the transitions between bands is already over 1 at 0.3 eV, the lowest energy that is looked at, so no onset is given. A clear window, in which it stays under 1 just above the plasmon, is looked for only where the plasmon lies under 5 eV.", "The absorption of a small sphere of it in water has no strong, clear peak between 0.5 and 5 eV, but rises to 46 μm² per μm³ by 5 eV. The sphere's plasmon needs ε₁ near −3.5 and a small ε₂.", "These are the figures of the magnetic order that is given, and can change much with that order. The plasma energy and colour can be far off if the moments are false. Correlation, which makes the electrons of a narrow f band heavier, is left out, so the real plasma energies are probably lower. r²SCAN+rVV10 misplaces the f levels of uranium, so the transitions from or to them are unreliable.", "The remaining notes are on the crystal's structure and ground state.", "The ground state's moments on uranium are the spins alone, without the orbital moments that spin–orbit coupling brings. The real moments on uranium, and their order, may be quite different, and in many such metals they vanish.", "In its magnetic order, a distortion strains the crystal by up to 0.3% and shifts atoms by up to 0.03 Å, which is averaged out in the structure that is given."]}, "run_times": {"this_property": ["r²SCAN+rVV10 single point with independent-particle optics (14 atoms, 256 k-points, 178 empty bands, spin-polarised): 53 min on 16 vCPUs (AMD EPYC)."]}}